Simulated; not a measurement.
{"formula": "PaTeI2", "space_group": "Cm", "property": "magnetic ground state among collinear orders", "method": {"name": "r²SCAN+rVV10", "program": "dft", "known_error": "On compounds of Ce, Yb and the actinides in our tests, it told rightly whether a magnet has a net moment or is an antiferromagnet in 29 of 41, and gave moments to 30 of 43 that have no magnetic order. Its competing phases and elements may have used any of our builds. Put on one zero, their energies agreed within 0.13 meV per atom in nine of ten, but about one magnetic run in fifty ended in another state."}, "notes": ["The moments are spins alone, and a site's is that within a sphere whose radius is about 0.4 of its atom's shortest bond.", "A label such as I1 counts that element's sites, in the structure's order.", "The values with spin–orbit coupling rest on a further run, with no atom moved and the spins started along c. All the others leave it out.", "Few compounds of Pa have been made, so a missing competing phase is likelier than usual.", "A partly filled 5f shell has several states in r²SCAN, and a calculation can end in one that is up to 0.1 eV per atom above the lowest, with another gap and another ranking of the magnetic orders.", "The moments on protactinium are the spins alone, without the orbital moment, which opposes the spin and is usually as large or larger. The real moments on protactinium, and their order, may be quite different, or they may vanish.", "r²SCAN puts the filled 5f levels of protactinium too high and the empty ones too low, so the real gap may be much wider than r²SCAN's, as it was by 1.5 to 2 eV in our tests of three dioxides."], "caution": "Some of these results are doubtful; see the notes after them.", "values": {"magnetic_order": "ferromagnetic", "kind_of_order_is_decided_in_this_method": false, "net_moment_μB_per_formula_unit": 1.0, "magnetisation_T": 0.075, "site_moments_μB": {"Pa": 0.92, "Te": -0.07, "I1": -0.03, "I2": -0.03}, "with_spin_orbit": {"sizes_of_spin_moments_μB": {"Pa": 0.84}, "net_spin_moment_μB_per_formula_unit": 0.96}, "without_it_on_the_same_k_points": {"sizes_of_spin_moments_μB": {"Pa": 0.92}, "net_spin_moment_μB_per_formula_unit": 1.0}}, "structure": {"cell": {"a": 11.173, "b": 3.936, "c": 7.758, "beta": 113.57}, "sites": [["Pa", "2a", 0, 0, 0], ["Te", "2a", 0.2916, 0, 0.0006], ["I", "2a", 0.4779, 0, 0.6783], ["I", "2a", 0.6567, 0, 0.3217]], "relaxed_in": "r²SCAN+rVV10", "starting_structure": "a calculated one from the Alexandria database"}, "ground_state": {"method": "r²SCAN+rVV10", "program": "dft", "energy_above_hull_meV_per_atom": 100}, "notes_on_the_results": {"notes": ["By their coarse meshes of k-points, the list's energies can be several meV off.", "The magnetic order is undecided, since the lowest states are too close to rank with confidence. One of them has opposed spins and no net moment, and the values are for another.", "This is the lowest state found from 12 collinear starts. The list's distances and energies, per Pa, are from rougher runs with fewer k-points, on the structure relaxed from parallel spins. With the two compared states relaxed and with the full k-points, the best other state lies 0.1 meV per Pa higher. In the rougher runs, an opposed order at +3.4 meV per Pa has a gap in r²SCAN+rVV10 that is 0.06 eV wider than parallel spins'. The list leaves out further states, from +6.8 up."]}}